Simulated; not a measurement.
{"formula": "CaGaAs", "space_group": "Pnma", "property": "optical response and colour of a metal", "method": {"name": "r²SCAN", "program": "dft", "known_error": "In our tests on 21 metals, its reflectance near 633 nm missed the measured one by 4 percentage points in the median, but by 19 to 28 in copper, TiN and AuAl₂, and in an earlier test by 38 in VN."}, "notes": ["The spectrum is that of independent particles, without local fields or spin–orbit coupling. The free electrons' damping isn't calculated, but taken as 0.1 eV. The transitions between bands are smeared by 0.1 eV, and their lifetimes, which would smooth peaks and dips, are left out.", "A reflectance is a flat surface's at normal incidence, and the colour is that of its mirror reflection in daylight. They and ε are means over polarisations. The film is free-standing and has that mean ε, and the sunlight is AM1.5G. The sphere is far smaller than the wavelength, and a value for a range is a mean over photon energy."], "caution": "Some of these results are doubtful; see the notes after them.", "values": {"unscreened_plasma_energy_of_free_electrons_eV": null, "polarisation_of_plasmon_and_onset": "none, as they are those of the mean ε", "lowest_plasmon_eV": null, "interband_onset_eV": null, "reflectance_percent": {"450 nm": 43, "550 nm": 44, "633 nm": 42, "650 nm": 41}, "permittivity_at_633_nm": {"ε1": 20, "ε2": 13}, "interband_ε2": {"0.5 eV": 22, "0.75 eV": 9.4, "1 eV": 5.1, "1.25 eV": 3.7, "1.5 eV": 4.0, "2 eV": 14, "3 eV": 17, "5 eV": 9.1}, "colour_CIELAB": {"L*": 72, "a*": -1, "b*": 0, "C*": 1}, "sunlight_absorbed_by_an_opaque_piece_percent": 59, "daylight_through_a_10_nm_film_percent": 25, "width_of_hyperbolic_range_eV": 0.0, "absorption_of_a_small_sphere_in_water_um2_per_um3": {"400 to 700 nm": 8.2, "700 to 1350 nm": 4.2}, "mean_interband_ε2_from_800_to_2500_nm": 7.6}, "structure": {"cell": {"a": 7.298, "b": 4.459, "c": 8.617}, "sites": [["Ca", "4c", 0.1243, 0.25, 0.1687], ["Ga", "4c", 0.4907, 0.25, 0.9308], ["As", "4c", 0.1584, 0.25, 0.8253]], "relaxed_in": "r²SCAN", "starting_structure": "a calculated one from the Alexandria database"}, "ground_state": {"method": "r²SCAN", "program": "dft", "energy_above_hull_meV_per_atom": 22, "magnetic_order": "none"}, "notes_on_the_results": {"notes": ["In this method it is a semimetal, whose few free carriers depend on how the Fermi level is smeared. Their plasma energy comes out about 1.1 eV (0.9 along a, 1.4 along b and 1.0 along c), which is too rough to count as a value, and the plasmon gets none either.", "Up to 8 eV, the mean ε₂ of the transitions between bands has a local peak of 17 at 2.3 eV. It is already over 1 at 0.3 eV, the lowest energy that is looked at, so no onset is given.", "At 633 nm, by axis, ε is 28 + 26i along a, 7.5 + 4.9i along b and 23 + 7.9i along c. Depending on the polarisation, it reflects 54% along a, 27% along b and 45% along c, a contrast of 28 points by the unrounded values.", "Between 0.5 and 5 eV, a small sphere of it in water absorbs with its most prominent peak at 1.19 eV, where its cross-section for each volume is 5.3 μm² per μm³ and ε is 0.04 + 7.1i for the polarisation that absorbs most. By 5 eV that cross-section has risen further, to 58. The sphere's plasmon needs ε₁ near −3.5 and a small ε₂.", "From 3.19 eV to 4.95 eV, ε₁ is negative for one polarisation and positive for another, and that is the widest of several such stretches. But to count as hyperbolic it has to be larger in size than ε₂ in both, and no such range is 0.05 eV wide. Within that stretch it comes nearest at 3.63 eV, where ε is −3.8 + 14i along a, 3.3 + 13i along b and 2.2 + 16i along c.", "The remaining notes are on the crystal's structure and ground state.", "The crystal lies 22 meV per atom above another structure of this formula, one built by analogy with a form of CaGaSb, in space group Cmcm."]}, "run_times": {"this_property": ["r²SCAN single point with independent-particle optics (12 atoms, 224 k-points, 99 empty bands): 65 min on 4 vCPUs (AMD EPYC)."]}}